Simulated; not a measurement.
{"formula": "LaIrPdGe2", "space_group": "P4/nmm", "property": "plasma frequency and Fermi velocity", "method": {"name": "r²SCAN", "program": "The DFT code and BoltzTraP2 26.3.1", "known_error": "In our tests on 28 metals, its plasma frequencies missed the measured ones by 13% in the median and were mostly too high, most of all in the magnets Fe and FeSn, at 1.7 and 2.6 times the measured."}, "notes": ["BoltzTraP2 interpolated the bands from 276 irreducible k-points. The sums over the Fermi surface are at 300 K, without spin–orbit coupling. The plasma frequency is Drude's, unscreened. All electrons are taken to have one mean free path λ, which isn't calculated. Correlations that make electrons heavier are left out."], "values": {"plasma_frequency_eV": 4.37, "rms_fermi_velocity_1e5_m_per_s": 5.18, "resistivity_times_mean_free_path_1e-16_ohm_m2": 13.8, "lowest_plasma_frequency_eV": 2.72, "highest_plasma_frequency_eV": 5.0, "resistivity_times_mean_free_path_along_best_axis_1e-16_ohm_m2": 10.7, "resistivity_times_mean_free_path_along_worst_axis_1e-16_ohm_m2": 32.9}, "structure": {"origin_choice": 2, "cell": {"a": 4.405, "c": 9.892}, "sites": [["La", "2c", 0.25, 0.25, 0.2574], ["Ir", "2c", 0.25, 0.25, 0.6223], ["Pd", "2a", 0.75, 0.25, 0], ["Ge", "2b", 0.75, 0.25, 0.5], ["Ge", "2c", 0.25, 0.25, 0.8681]], "relaxed_in": "r²SCAN", "starting_structure": "a calculated one from the Open Quantum Materials Database"}, "ground_state": {"method": "r²SCAN", "program": "dft", "energy_above_hull_meV_per_atom": 0, "magnetic_order": "none"}, "notes_on_the_results": {"notes": ["The plasma frequency is 5.00 eV in the ab plane and 2.72 along c, with a root mean square of 4.37. On their own k-mesh, these sums have 0.52 states per eV and atom at the Fermi level.", "The resistivity times λ is 10.7 × 10⁻¹⁶ Ω m² in the ab plane and 32.9 along c, with a harmonic mean of 13.8."]}, "run_times": {"this_property": ["r²SCAN single point with band energies (10 atoms, 256 k-points, bands at 50 k-points): 21 s on 4 vCPUs (AMD EPYC).", "r²SCAN single point with band energies, 4 runs (10 atoms, 256 k-points): from 10 s (bands at 126 k-points) to 24 s (bands at 320 k-points) on 16 vCPUs (AMD EPYC), summing to 70 s.", "BoltzTraP2, band interpolation and Boltzmann transport, 3 runs (10 atoms, 8 bands): from 3 s (126 irreducible k-points) to 5 s (276 irreducible k-points) on 4 vCPUs (AMD EPYC), summing to 12 s.", "Together these used 21 vCPU-minutes."]}}